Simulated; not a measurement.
{"formula": "NaTlCdCl6", "space_group": "P-31c", "property": "Bader charges", "method": {"name": "r²SCAN+rVV10, with Bader's analysis of the density", "program": "our DFT code", "known_error": "In our tests on over 100 crystals, our DFT code's and VASP's mean charges of an element differed by 0.01 e in the median, and by about 0.3 e at most, in perchlorates, where our DFT code's match a calculation with all the electrons."}, "notes": ["A Bader charge is not an oxidation state: in a salt it's usually smaller, and in an alloy it also counts how the atoms share the space.", "Our own script averages the atoms' charges, and gives any maximum of the density on a bond between two like atoms of a non-metal or metalloid to those atoms.", "The values leave out spin–orbit coupling.", "The remaining notes are on the crystal's structure and ground state.", "The gap of a halide in r²SCAN+rVV10 is typically 25 to 35% too narrow, by our tests."], "structure": {"cell": {"a": 6.64, "c": 12.101}, "sites": [["Na", "2b", 0, 0, 0], ["Tl", "2c", "1/3", "2/3", 0.25], ["Cd", "2d", "2/3", "1/3", 0.25], ["Cl", "12i", 0.0025, 0.3528, 0.1278]], "relaxed_in": "r²SCAN+rVV10", "starting_structure": "a calculated one from the Alexandria database"}, "values": {"mean_charges_e": {"Na": 0.89, "Tl": 1.41, "Cd": 1.23, "Cl": -0.59}, "mean_basin_volumes_Å3": {"Na": 9.4, "Tl": 17.5, "Cd": 15.7, "Cl": 31.2}}, "ground_state": {"method": "r²SCAN+rVV10", "program": "our DFT code", "energy_above_hull_meV_per_atom": 0, "magnetic_order": "none"}, "run_times": {"this_property": ["Our DFT code, r²SCAN+rVV10 single point with Bader charges (18 atoms, 108 k-points): 14 s on 16 vCPUs (Intel Xeon)."]}}